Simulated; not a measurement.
{"formula": "K2LiIrH6", "space_group": "P-3m1", "property": "Bader charges", "method": {"name": "r²SCAN, with Bader's analysis of the density", "program": "our DFT code", "known_error": "In our tests on over 100 crystals, our DFT code's and VASP's mean charges of an element differed by 0.01 e in the median, and by about 0.3 e at most, in perchlorates, where our DFT code's match a calculation with all the electrons."}, "notes": ["A Bader charge is not an oxidation state: in a salt it's usually smaller, and in an alloy it also counts how the atoms share the space.", "Our own script averages the atoms' charges, and gives any maximum of the density on a bond between two like atoms of a non-metal or metalloid to those atoms.", "The values leave out spin–orbit coupling.", "The remaining notes are on the crystal's structure and ground state.", "The gap in r²SCAN is typically 20 to 30% too narrow, by our tests.", "With spin–orbit coupling a gap in r²SCAN is usually too narrow, so it needn't be nearer the real one than the gap without."], "structure": {"cell": {"a": 5.724, "c": 4.919}, "sites": [["K", "2d", "1/3", "2/3", 0.2854], ["Li", "1a", 0, 0, 0], ["Ir", "1b", 0, 0, 0.5], ["H", "6i", 0.1381, 0.8619, 0.6984]], "relaxed_in": "r²SCAN", "starting_structure": "a calculated one from the Alexandria database"}, "values": {"mean_charges_e": {"K": 0.83, "Li": 0.87, "Ir": 0.01, "H": -0.42}, "mean_basin_volumes_Å3": {"K": 22.8, "Li": 3.5, "Ir": 20.5, "H": 11.7}}, "ground_state": {"method": "r²SCAN", "program": "our DFT code", "energy_above_hull_meV_per_atom": 0, "magnetic_order": "none"}, "run_times": {"this_property": ["Our DFT code, r²SCAN single point with Bader charges (10 atoms, 384 k-points): 12 s on 4 vCPUs (Intel Xeon)."]}}